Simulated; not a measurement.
{"formula": "SrAgP", "space_group": "P-6m2", "property": "optical response and colour of a metal", "method": {"name": "r²SCAN", "program": "dft", "known_error": "In our tests on 21 metals, its reflectance near 633 nm missed the measured one by 4 percentage points in the median, but by 19 to 28 in copper, TiN and AuAl₂, and in an earlier test by 38 in VN."}, "notes": ["The spectrum is that of independent particles, without local fields or spin–orbit coupling. The free electrons' damping isn't calculated, but taken as 0.1 eV. The transitions between bands are smeared by 0.1 eV, and their lifetimes, which would smooth peaks and dips, are left out.", "A reflectance is a flat surface's at normal incidence, and the colour is that of its mirror reflection in daylight. They and ε are means over polarisations. The film is free-standing and has that mean ε, and the sunlight is AM1.5G. The sphere is far smaller than the wavelength, and a value for a range is a mean over photon energy.", "r²SCAN puts the filled d bands of Ag too high, so any transitions from them begin too low, in a true metal by some tenths of an eV."], "caution": "Some of these results are doubtful; see the notes after them.", "values": {"unscreened_plasma_energy_of_free_electrons_eV": null, "polarisation_of_plasmon_and_onset": "none, as they are those of the mean ε", "lowest_plasmon_eV": null, "interband_onset_eV": null, "reflectance_percent": {"450 nm": 45, "550 nm": 41, "633 nm": 35, "650 nm": 34}, "permittivity_at_633_nm": {"ε1": 15, "ε2": 3.6}, "interband_ε2": {"0.5 eV": 0.02, "0.75 eV": 0.08, "1 eV": 1.9, "1.25 eV": 2.8, "1.5 eV": 2.9, "2 eV": 4.0, "3 eV": 12, "5 eV": 7.7}, "colour_CIELAB": {"L*": 70, "a*": -3, "b*": -6, "C*": 6}, "sunlight_absorbed_by_an_opaque_piece_percent": 66, "daylight_through_a_10_nm_film_percent": 34, "width_of_hyperbolic_range_eV": 0.0, "absorption_of_a_small_sphere_in_water_um2_per_um3": {"400 to 700 nm": 7.5, "700 to 1350 nm": 1.3}, "mean_interband_ε2_from_800_to_2500_nm": 1.6}, "structure": {"cell": {"a": 4.364, "c": 4.296}, "sites": [["Sr", "1a", 0, 0, 0], ["Ag", "1d", "1/3", "2/3", 0.5], ["P", "1f", "2/3", "1/3", 0.5]], "relaxed_in": "r²SCAN", "starting_structure": "a calculated one from the Alexandria database"}, "ground_state": {"method": "r²SCAN", "program": "dft", "energy_above_hull_meV_per_atom": 45, "magnetic_order": "none"}, "notes_on_the_results": {"notes": ["In this method it is a semimetal, whose few free carriers depend on how the Fermi level is smeared. Their plasma energy comes out about 1.1 eV (1.3 across c and 0.9 along c), which is too rough to count as a value, and the plasmon gets none either.", "Up to 8 eV, the mean ε₂ of the transitions between bands has local peaks of 15 at 2.7 eV and 12 at 4.4 eV. It is already over 1 at 0.3 eV, the lowest energy that is looked at, so no onset is given. But it falls under 1 higher up. Counting only energies below 5 eV, it stays there longest from 0.35 eV, and that stretch ends at 0.89 eV.", "At 633 nm, by axis, ε is 18 + 5.2i across c and 10 + 0.34i along c. Depending on the polarisation, it reflects 39% across c and 27% along c, a contrast of 12 points.", "The absorption of a small sphere of it in water has no strong, clear peak between 0.5 and 5 eV, but rises to 64 μm² per μm³ by 5 eV. The sphere's plasmon needs ε₁ near −3.5 and a small ε₂.", "From 6.63 eV to 7.73 eV, ε₁ is negative for one polarisation and positive for another, and that is the widest of several such stretches. But to count as hyperbolic it has to be larger in size than ε₂ in both, and no such range is 0.05 eV wide. Within that stretch it comes nearest at 7.36 eV, where ε is −0.49 + 3.7i across c and 0.74 + 3.6i along c.", "The remaining notes are on the crystal's structure and ground state.", "The crystal lies 45 meV per atom above another structure of this formula, a measured one (COD 7209350) in space group P6_3/mmc."]}, "run_times": {"this_property": ["r²SCAN single point with independent-particle optics (3 atoms, 10×10×10 k-mesh, 44 bands, k·p interpolation between the k-points): 26 s on 4 vCPUs (Intel Xeon)."]}}